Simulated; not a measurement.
{"formula": "Ra2LaRuO6", "space_group": "Fm-3m", "property": "refractive index and optical absorption", "method": {"name": "r²SCAN by independent particles, moved to HSE06's gap, without excitons, local fields, phonons or spin–orbit coupling", "program": "dft", "known_error": "We have no test on magnets, and in our tests on 54 other crystals with direct gaps over 1.2 eV, it missed the refractive index measured below the gap by 3% on average."}, "notes": ["In a magnet one shift for all transitions is crude, and those within an ion's own shell, which colour many such crystals, are missing. Its magnetic order, with its orbitals, has less symmetry than the given structure, and so adds to any difference between polarisations. Domains, or warmth, would average that part out. r²SCAN misplaces the f levels of La, so the transitions from or to them are unreliable.", "Spin–orbit coupling, which is left out, may change the gap and this spectrum.", "The onsets share the error of HSE06's gap. In our one test on a magnet of a 4d or 5d metal HSE06's gap was about 2 eV wider than the measured one, and in 44 magnetic insulators of 3d metals it missed by 0.7 eV on average.", "The remaining notes are on the crystal's structure and ground state.", "Nearly all the compounds of Ra from which the hull is built are copies of like elements' compounds, so a missing competing phase is likelier than usual.", "The magnetic orders were compared without spin–orbit coupling, which is strong on Ru, and can change which is lowest.", "r²SCAN can choose the wrong magnetic order, or give one to a crystal that really has none."], "caution": "Some of these results are doubtful; see the notes after them.", "structure": {"cell": {"a": 8.648}, "sites": [["Ra", "8c", 0.25, 0.25, 0.25], ["La", "4a", 0, 0, 0], ["Ru", "4b", 0.5, 0.5, 0.5], ["O", "24e", 0.273, 0, 0]], "relaxed_in": "r²SCAN", "starting_structure": "a guess, made by putting other elements into another crystal's structure, with its cell estimated from like compounds, by learned potentials and a fit to DFT's volumes"}, "values": {"refractive_index_at_long_wavelengths": 2.25, "electronic_permittivity": 5.07, "refractive_index_at_589_nm": 2.38, "abbe_number": null, "onset_of_direct_absorption_at_1_per_μm_eV": 2.94, "onset_above_band_gap_eV": 0.59, "onset_of_direct_absorption_at_10_per_μm_eV": 3.04, "direct_absorption_at_589_nm_per_μm": 0, "efficiency_of_an_ideal_solar_cell_0.5_μm_thick_by_direct_absorption_percent": 5.7}, "ground_state": {"method": "r²SCAN", "program": "dft", "energy_above_hull_meV_per_atom": 0, "magnetic_order": "antiferromagnetic"}, "notes_on_the_results": {"notes": ["Every transition is moved up by 1.23 eV, which makes the least direct gap 2.47 eV, as in HSE06. The band gap in HSE06 is 2.35 eV, and without phonons nothing is absorbed between the two.", "The transition across r²SCAN's least direct gap is weak: its Kane energy 2|p|²/m is 0.03 eV, as a mean over polarisations. That is summed over the 2 transitions within about 0.03 eV of the lowest. The first transition at that point whose mean Kane energy is 1 eV or more lies 2.42 eV higher.", "Direct absorption that is under 1 per μm, but can still matter in a thick piece, begins at the least direct gap of 2.47 eV.", "The polarisations' onsets lie close together: their spread, from where one reaches 1 per μm to where all do, is 0.05 eV.", "Up to 9 eV, the mean ε₂, smoothed by 0.1 eV, has peaks of 3.9 at 3.2 eV, 5.6 at 4.5 eV, 5.5 at 6.9 eV and 6.8 at 8.4 eV.", "The mean index rises by 0.1458 from 656 to 486 nm, for an Abbe number of 9.5, which doesn't count, since the crystal absorbs at or near those wavelengths.", "Sunlight (AM1.5G) offers 8.1 mA/cm² above the band gap of 2.35 eV, of which a film 500 nm thick on a mirror, with no reflection at its front, absorbs 3.1 by direct transitions. With only the radiative loss of a perfect absorber with that gap, a film's efficiency would be 5.7%.", "The order of its spins splits polarisations that the given structure makes alike, so the spread of the onsets is unsure, and the birefringence may owe something to that order.", "The remaining notes are on the crystal's structure and ground state.", "The crystal's relaxation began in space group C2/m with 10 atoms in the primitive cell, and ended within 0.03 Å of the higher symmetry of space group Fm-3m.", "Without a U, the gap in r²SCAN of a compound with moments on an open d shell can be several times too narrow."]}, "run_times": {"this_property": ["HSE06 single point with band energies (20 atoms, 18 k-points, bands at 8 k-points, spin-polarised): 48 s on 32 vCPUs (Intel Xeon).", "r²SCAN single point with independent-particle optics, 2 runs (20 atoms, 108 k-points, spin-polarised): 34 s (1 k-point for the optics, 81 empty bands) and 38 min (121 empty bands, k·p interpolation between the k-points) on 16 vCPUs.", "Together these used 11 vCPU-hours."]}}